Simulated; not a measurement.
{"formula": "ScMg2", "space_group": "Cmcm", "property": "optical response and colour of a metal", "method": {"name": "r²SCAN", "program": "dft", "known_error": "In our tests on 21 metals, its reflectance near 633 nm missed the measured one by 4 percentage points in the median, but by 19 to 28 in copper, TiN and AuAl₂, and in an earlier test by 38 in VN."}, "notes": ["The spectrum is that of independent particles, without local fields or spin–orbit coupling. The free electrons' damping isn't calculated, but taken as 0.1 eV. The transitions between bands are smeared by 0.1 eV, and their lifetimes, which would smooth peaks and dips, are left out.", "A reflectance is a flat surface's at normal incidence, and the colour is that of its mirror reflection in daylight. They and ε are means over polarisations. The film is free-standing and has that mean ε, and the sunlight is AM1.5G. The sphere is far smaller than the wavelength, and a value for a range is a mean over photon energy. The dip is the lowest clear local minimum from 390 to 750 nm, and its place is only rough.", "These are the figures of the magnetic order that is given, and can change much with that order. The plasma energy and colour can be far off if the moments are false.", "The lowest plasmon is taken as the first energy at which ε₁ rises through zero with an ε₂ under 2, or under 5 if that zero is sharp. The strongest peak of energy loss can lie far higher. Over 8 eV ε₁ often grazes zero, so the plasmon can be many eV wide, and another zero could have counted. Its energy hasn't been tested against measurement."], "caution": "The crystal's structure or ground state is in some doubt; see the notes after the results.", "structure": {"cell": {"a": 3.283, "b": 16.404, "c": 5.173}, "sites": [["Sc", "4c", 0, 0.0583, 0.25], ["Mg", "4c", 0, 0.3909, 0.25], ["Mg", "4c", 0, 0.7263, 0.25]], "relaxed_in": "r²SCAN", "starting_structure": "a calculated one from the Materials Project"}, "values": {"unscreened_plasma_energy_of_free_electrons_eV": 4.03, "least_unscreened_plasma_energy_over_polarisations_eV": 3.84, "polarisation_of_plasmon_and_onset": "none, as they are those of the mean ε", "lowest_plasmon_eV": 11.71, "interband_onset_eV": null, "reflectance_percent": {"450 nm": 57, "550 nm": 58, "633 nm": 59, "650 nm": 59}, "permittivity_at_633_nm": {"ε1": -6.6, "ε2": 17}, "dip_in_reflectance": {"wavelength_nm": 420, "reflectance_percent": 54}, "interband_ε2": {"0.5 eV": 68, "0.75 eV": 52, "1 eV": 44, "1.25 eV": 25, "1.5 eV": 19, "2 eV": 16, "3 eV": 11, "5 eV": 3.8}, "plasmonic_quality_−ε1/ε2_at_633_nm": 0.39, "colour_CIELAB": {"L*": 81, "a*": -1, "b*": 1, "C*": 1}, "sunlight_absorbed_by_an_opaque_piece_percent": 35, "daylight_through_a_10_nm_film_percent": 27, "width_of_hyperbolic_range_eV": 0.0, "absorption_of_a_small_sphere_in_water_um2_per_um3": {"400 to 700 nm": 19, "700 to 1350 nm": 5.6}, "mean_interband_ε2_from_800_to_2500_nm": 40}, "ground_state": {"method": "r²SCAN", "program": "dft", "energy_above_hull_meV_per_atom": 15, "magnetic_order": "ferromagnetic", "kind_of_order_is_decided_in_this_method": false}, "notes_on_the_results": {"notes": ["The free electrons' plasma energy is 4.03 eV (4.1 along a, 3.8 along b and 4.1 along c). With the transitions between bands, the lowest plasmon lies at 11.71 eV, where the mean ε₁ rises through zero and ε₂, with the free electrons' part, is 0.14.", "The mean ε₂ of the transitions between bands is already over 1 at 0.3 eV, the lowest energy that is looked at, so no onset is given. A clear window, in which it stays under 1 just above the plasmon, is looked for only where the plasmon lies under 5 eV.", "At 633 nm, by axis, ε is −4.5 + 14i along a, −1.9 + 16i along b and −14 + 20i along c. Depending on the polarisation, it reflects 56% along a, 53% along b and 69% along c, a contrast of 16 points.", "The absorption of a small sphere of it in water has no strong, clear peak between 0.5 and 5 eV, but rises to 137 μm² per μm³ by 5 eV. The sphere's plasmon needs ε₁ near −3.5 and a small ε₂.", "The remaining notes are on the crystal's structure and ground state.", "Another structure of this formula, one built by analogy in space group I4/mmm, lies 8 meV per atom below the crystal.", "The magnetic order is undecided, since the lowest states are too close to rank with confidence. DFT often gives a metal weak moments that the real one lacks, so this one's may not be real."]}, "run_times": {"this_property": ["r²SCAN single point with independent-particle optics (6 atoms, 630 k-points, 315-point k-mesh for the optics, 82 bands, k·p interpolation between the k-points, spin-polarised): 3.2 min on 4 vCPUs (Intel Xeon)."]}}